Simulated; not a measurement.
{"formula": "FeSn2(CN)6", "space_group": "P-3", "property": "relaxed structure and formation energy", "method": {"name": "r²SCAN+rVV10", "program": "dft", "known_error": "On layered crystals in our tests, it missed measured formation enthalpies by 0.08 eV per atom and volumes by 1.9% on average. Its competing phases and elements may have used one too. Put on one zero, their energies agreed within 0.13 meV per atom in nine of ten, but about one magnetic run in fifty ended in another state."}, "notes": ["The values with spin–orbit coupling rest on a further run, with no atom moved. All the others leave it out.", "The hull is built from a list of measured and predicted phases of these elements, in the same method. Most of those were relaxed by a learned potential and then loosely by DFT, which in a few left the potential's cell as it was.", "In our tests the cohesive energies of 22 transition metals missed by 0.4 eV per atom on average, and a compound carries its elements' errors in proportion.", "Our list of phases has no other structure of this formula, so none was compared.", "The gap in r²SCAN+rVV10 is typically 20 to 30% too narrow, by our tests."], "values": {"formation_energy_eV_per_atom": 0.208, "energy_above_hull_meV_per_atom": 249, "cohesive_energy_eV_per_atom": 5.58, "band_gap_eV": 3.74, "gap_is_direct": false, "least_direct_gap_eV": 3.86, "density_g_per_cm3": 3.25, "volume_Å3_per_atom": 15.32, "magnetic_order": "none", "formation_energy_with_spin_orbit_eV_per_atom": 0.212, "band_gap_with_spin_orbit_eV": 3.71, "least_direct_gap_with_spin_orbit_eV": 3.83, "dimensions_of_bonding": 2, "is_polar": false, "nearest_neighbours_Å": {"C–N": 1.17, "Fe–C": 1.87, "Sn–N": 2.23}, "neighbours": {"Fe": "6 C at 1.87 Å [FeC₆ octahedron]", "Sn": "3 N at 2.23 Å [SnN₃ trigonal pyramid]", "C": "1 N at 1.17 Å and 1 Fe at 1.87 Å (N–C–Fe 176°)", "N": "1 C at 1.17 Å and 1 Sn at 2.23 Å (C–N–Sn 151°)"}, "lowest_mixture_of_other_formulas": [{"formula": "C", "share_of_atoms": 0.4}, {"formula": "N2", "space_group": "P4_2/mnm", "share_of_atoms": 0.333, "formation_energy_eV_per_atom": -0.047, "structure_is_from": "the Materials Project"}, {"formula": "FeN", "space_group": "F-43m", "share_of_atoms": 0.133, "formation_energy_eV_per_atom": -0.187, "structure_is_from": "the Materials Project"}, {"formula": "Sn", "share_of_atoms": 0.133}], "energy_above_that_mixture_meV_per_atom": 249}, "structure": {"cell": {"a": 7.132, "c": 5.217}, "sites": [["Fe", "1a", 0, 0, 0], ["Sn", "2d", "1/3", "2/3", 0.4143], ["C", "6g", 0.0775, 0.2459, 0.8002], ["N", "6g", 0.1217, 0.4038, 0.6859]], "relaxed_in": "r²SCAN+rVV10", "before_relaxation": {"source": "a calculated one from the Materials Project", "space_group": "P-3", "cell": {"a": 7.244, "c": 5.565}, "sites": [["Fe", "1a", 0, 0, 0], ["Sn", "2d", "1/3", "2/3", 0.4437], ["C", "6g", 0.0801, 0.2421, 0.8091], ["N", "6g", 0.1273, 0.3972, 0.6954]]}}, "notes_on_the_results": {"notes": ["DFT reaches this structure both by itself and after a learned potential has taken the relaxation's first steps. No distortion of lower symmetry was looked for, except any that an order of spins or orbitals brings, so the crystal may be unstable against one.", "The strongest bonds, judged by their lengths, form layers, and the shortest contact between those is Sn–N at 3.07 Å.", "The formation energy is relative to ferromagnetic bcc Fe, grey Sn, graphite and N₂ molecules.", "No moments survive from a start with parallel spins.", "The band gap is indirect, from A to M. The least direct gap lies at M."]}, "run_times": {"relaxation_and_ground_state": ["r²SCAN+rVV10 single point, 3 runs (15 atoms): from 4 s (36 k-points) to 12 s (4×4×4 k-mesh, spin-polarised) on 4 vCPUs, summing to 22 s.", "r²SCAN+rVV10 relaxation, 5 runs (15 atoms): from 6 s (36 k-points, 3 steps) to 29 s (4×4×4 k-mesh, 9 steps) on 4 vCPUs (Intel Xeon), summing to 70 s.", "r²SCAN+rVV10 single point with band energies, 2 runs (15 atoms, 48 k-points): 10 s (bands at 51 k-points) and 12 s (bands at 69 k-points) on 4 vCPUs (AMD EPYC).", "r²SCAN+rVV10+SOC single point with band energies (15 atoms, 36 k-points, bands at 10 k-points): 19 s on 4 vCPUs (Intel Xeon 6975P-C).", "Together these used 8.9 vCPU-minutes."]}}